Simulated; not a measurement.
{"material": "amorphous Hf₅₂Ba₄₈ oxide", "nominal_atomic_percent": {"Ba": 19.05, "Hf": 20.63, "O": 60.32}, "how_its_cells_were_made": "The learned potential PET-MAD-S 1.6 cooled 6 melts of about 100 atoms (starting temperature 4400 to 4500 K) at 98 to 99 K/ps, with its pressure corrected to DFT's, to 45% of their starting temperature, and then to 300 K in a few ps. VASP, in r²SCAN+rVV10 without spin, then relaxed each glass's atoms and volume at 0 K. Springs kept the hot anions from pairing. So fast a quench leaves more disorder than a real glass has, and the composition may really crystallise or unmix.", "cell": "Number 1 of 6. One cell's values scatter about the glass's.", "atoms_in_the_cell": {"Ba": 19, "Hf": 21, "O": 61}, "structure": {"method": "A learned potential's quench, last relaxed in r²SCAN+rVV10 by our DFT code.", "cubic_cell_side_angstrom": 11.982, "positions_angstrom": {"Ba": [[9.83, 4.52, 11.47], [3.76, 2.08, 1.13], [10.3, 9.56, 2.35], [10.28, 11.8, 11.0], [10.99, 2.4, 7.76], [11.7, 10.09, 6.54], [1.25, 7.81, 3.5], [7.42, 5.48, 7.95], [7.47, 0.22, 1.52], [7.66, 10.4, 5.02], [7.48, 2.61, 5.5], [7.59, 4.23, 2.23], [11.21, 4.29, 4.1], [11.68, 7.83, 10.71], [5.33, 5.08, 11.33], [2.87, 7.96, 8.42], [6.8, 8.79, 10.55], [2.63, 4.12, 5.92], [1.49, 3.88, 9.76]], "Hf": [[9.07, 6.97, 4.89], [2.17, 0.03, 8.88], [4.12, 5.82, 2.9], [1.5, 10.74, 11.83], [11.41, 5.96, 7.77], [2.96, 10.0, 5.48], [1.7, 4.94, 1.15], [11.48, 2.01, 1.33], [4.87, 2.44, 8.14], [8.03, 11.62, 8.48], [5.27, 7.7, 5.01], [9.19, 8.45, 7.86], [10.08, 0.81, 3.95], [4.96, 11.93, 10.57], [1.61, 0.51, 3.31], [7.08, 8.19, 1.82], [3.53, 8.13, 11.95], [7.42, 2.36, 10.15], [4.49, 10.27, 2.17], [4.46, 1.2, 4.56], [5.24, 10.72, 7.55]], "O": [[8.92, 1.37, 9.08], [4.72, 2.43, 6.14], [3.82, 4.02, 8.43], [2.93, 0.16, 10.83], [5.74, 1.94, 3.35], [6.3, 10.04, 2.9], [9.54, 6.42, 6.89], [8.6, 5.04, 4.44], [4.64, 8.99, 6.54], [8.39, 7.38, 9.3], [11.76, 9.92, 0.27], [1.25, 0.28, 1.32], [2.72, 9.7, 1.22], [10.21, 0.39, 1.83], [10.7, 4.67, 9.03], [0.17, 4.6, 6.54], [0.64, 11.26, 9.94], [4.28, 0.48, 8.48], [6.75, 2.93, 8.09], [4.48, 7.29, 10.46], [4.76, 10.22, 9.49], [7.04, 11.75, 10.2], [6.75, 0.17, 7.07], [5.05, 11.61, 0.56], [4.55, 11.44, 5.66], [2.66, 1.99, 4.21], [10.91, 7.02, 4.08], [1.48, 1.66, 8.17], [1.19, 3.11, 1.65], [7.95, 2.24, 0.03], [8.23, 9.48, 0.78], [11.96, 1.6, 3.51], [5.62, 7.15, 3.08], [3.85, 9.07, 3.88], [7.0, 7.31, 5.77], [9.38, 8.83, 5.92], [3.65, 11.93, 3.01], [5.22, 8.81, 0.8], [8.13, 0.7, 3.92], [5.37, 2.01, 10.36], [0.21, 5.78, 0.27], [10.19, 3.37, 1.91], [2.48, 10.64, 7.44], [1.81, 8.45, 5.86], [8.36, 8.1, 3.34], [1.07, 6.27, 8.88], [7.28, 6.5, 0.8], [2.12, 5.34, 3.2], [7.57, 4.29, 10.24], [2.91, 4.22, 11.77], [2.08, 8.95, 10.8], [11.12, 8.09, 8.2], [3.15, 6.65, 1.24], [7.08, 9.78, 7.95], [4.92, 4.37, 2.0], [10.01, 2.12, 5.48], [9.64, 10.44, 8.5], [1.43, 10.92, 4.48], [11.3, 2.18, 11.37], [4.22, 6.05, 5.01], [10.36, 11.01, 4.57]]}}, "density": {"method": "The volume that VASP's r²SCAN+rVV10 gave after the learned potential's quench.", "known_error": "It was 4% from the measured density (root mean square) in 45 oxide glasses and dense films.", "g_per_cm3": 7.08}, "thermal_conductivity": {"method": "Calculated by the harmonic theory of Allen and Feldman, in r²SCAN+rVV10 without spin, by our plane-wave PAW DFT code. That relaxed the cell's atoms again at its volume, to 0.003 eV/Å, and found its force constants by perturbation theory, at 500 eV and Γ. They were interpolated to 4×4×4 wavevectors, with the long-ranged forces of the Born charges. A mode's diffusivity sums its couplings to the others by the heat flux, and we gave that sum's delta function a Gaussian's standard deviation of 0.82 meV, which is four spacings of the lower half of the modes. The modes have Bose–Einstein statistics, and the structure is frozen at every temperature. Anharmonicity, the long free paths of sound waves, any electrons' heat and a film's interfaces are left out.", "known_error": "It usually reads low, and it failed its check on films. For about 55 bulk oxide glasses at room temperature, it gave a median 0.8 of the measured value, and 0.65 to 1.1 for eight in ten. About a quarter of those were measured as diffusivities, which we multiplied by our own heat capacities. For 19 oxide and nitride films the median was 0.8 too, but that range was 0.5 to 1.6, and it predicted the changes between one laboratory's films no better than assuming none. In–Zn and In–Ga–Zn oxides read 0.45 to 0.75, and no oxide of Hf or Zr could be checked. Other temperatures are nearly unchecked, and the cold values can be much lower still, as Si₃N₄'s was at 100 K.", "at_300_k_w_per_m_k": 0.553, "along_x_y_and_z_at_300_k_w_per_m_k": [0.557, 0.525, 0.576], "by_temperature_w_per_m_k": {"100 K": 0.334, "150 K": 0.421, "200 K": 0.481, "250 K": 0.523, "300 K": 0.553, "400 K": 0.588, "500 K": 0.607, "600 K": 0.619}}, "dielectric_response": {"method": "Perturbation theory in r²SCAN+rVV10 by our DFT code, on a shifted 2×2×2 mesh, with the ions' part from the harmonic modes at Γ. One soft mode can dominate that part in a cell.", "known_error": "These weren't themselves checked against measurements. In 356 oxide cells both constants were a median 2% above those of a method in VASP, whose static constant erred by about 25% against measured oxides. That one was 1.6 to 1.8 times too high for five of nine films with much La or Zr, and only 0.4 to 0.6 of the four highest measured constants, those of Nb₂O₅, SrTa₂O₆, LaLuO₃ and a bismuth borate.", "electronic_dielectric_constant": 3.68, "static_dielectric_constant": 15.2, "mean_born_charges_e": {"Ba": 2.74, "Hf": 4.33, "O": -2.35}}, "run_times": ["r²SCAN+rVV10 relaxation, perturbation theory with a field and Allen–Feldman sums in our DFT code (101 atoms): 1,100 s on 16 vCPUs (AMD EPYC)."]}